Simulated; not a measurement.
{"formula": "K2Mg(CO3)2", "space_group": "R-3m", "property": "lattice thermal conductivity", "of": {"temperature_K": 300}, "method": {"name": "the phonons' Boltzmann equation with three-phonon, four-phonon and isotope scattering, and wave-like tunnelling between branches, on forces from r²SCAN", "program": "The DFT code, and phono3py 4.13, with our own scripts for the force constants, the four-phonon rates and the isotopes' scattering", "known_error": "In our test of r²SCAN near 300 K on 44 crystals that are bonded in three dimensions, it lay typically 13% above single crystals' measured values and 50% above polycrystals', and one in ten was off by a factor of 2. Our first tests had four-phonon rates from the quartic constants alone. With this record's method, on r²SCAN's or r²SCAN+rVV10's forces from the DFT code, 68 crystals' conductivities near 300 K lay a median of 12% above their measured values, and missed them by a factor of 1.3 on average. Most of those have no molecular ion."}, "notes": ["The crystal is taken as perfectly ordered, and any mixing of its elements on one kind of site, as in a solid solution, would usually lower the conductivity, and greatly if their masses differ widely.", "The conductivity is a mean over directions, for the perfect lattice as it is at 0 K, whether or not that survives to this temperature.", "The force constants were fitted to the forces in 92 randomly displaced supercells, with Born charges found by perturbation theory with r²SCAN.", "The strongest bonds set the cubic forces' share, which says little of a loosely held atom.", "The carriers' medians are weighted by the heat that each mode carries, and that of the free path needn't be the product of the other two. These medians follow whichever modes still carry the heat, so more scattering can raise them.", "Branches are counted from the lowest at each wavevector.", "The phonons' mesh has 729 wavevectors, and a listed mode's share of the heat is that of all its equivalent wavevectors together. The modes nearest Γ also stand for the longer waves that the mesh misses, so their shares, and those of the lowest frequencies, depend on the mesh.", "Tunnelling between branches is in the conductivity, and is left out of the shares of the heat and of the medians.", "Wavevectors q are in the reciprocal axes of the conventional cell.", "The remaining notes are on the crystal's structure and ground state.", "The gap in r²SCAN is typically 20 to 30% too narrow, by our tests."], "values": {"conductivity_W_per_m_K": 3.5, "conductivity_by_axis_W_per_m_K": {"a": 4.0, "b": 4.0, "c": 2.5}, "isotopically_pure_conductivity_W_per_m_K": 3.5, "conductivity_in_100_nm_grains_W_per_m_K": 3.0, "conductivity_by_axis_within_one_100_nm_grain_W_per_m_K": {"a": 3.5, "b": 3.5, "c": 2.0}, "frequency_below_which_heat_is_carried_in_100_nm_grains_cm-1": {"50%": 84, "90%": 210}, "percent_of_heat_by_the_lowest_three_branches_in_100_nm_grains": 62, "lattice_thermal_diffusivity_mm2_per_s": 1.5, "isochoric_heat_capacity_MJ_per_m3_K": 2.3, "heat_carriers": {"median_free_path_nm": 9.0, "median_speed_km_per_s": 2.9, "median_lifetime_ps": 3.1, "percent_of_heat_capacity_that_carries_half_the_heat": 2.2}, "frequency_below_which_heat_is_carried_cm-1": {"50%": 75, "90%": 200}, "percent_of_heat_by_frequency_cm-1": {"0 to 50": 19, "50 to 100": 46, "100 to 150": 17, "150 to 200": 8, "200 to 250": 4, "250 to 300": 2, "over 300": 4}, "percent_of_heat_by_branch": {"1": 26, "2": 22, "3": 19, "4": 4, "5": 8, "6": 4, "7 to 33": 17}, "modes_that_carry_the_most_heat": [{"branch": 3, "at": "q = (1/9, 0, 0)", "equivalent_wavevectors": 6, "frequency_cm-1": 64, "speed_km_per_s": 7.2, "lifetime_ps": 6.8, "percent_of_heat": 5.5}, {"branch": 3, "at": "q = (1/9, 0, 1/3)", "equivalent_wavevectors": 6, "frequency_cm-1": 68, "speed_km_per_s": 7.2, "lifetime_ps": 6.8, "percent_of_heat": 4.5}, {"branch": 1, "at": "q = (0, 1/9, 1/3)", "equivalent_wavevectors": 6, "frequency_cm-1": 32, "speed_km_per_s": 3.6, "lifetime_ps": 15, "percent_of_heat": 2.5}, {"branch": 2, "at": "q = (1/9, 0, 0)", "equivalent_wavevectors": 6, "frequency_cm-1": 38, "speed_km_per_s": 4.3, "lifetime_ps": 7.6, "percent_of_heat": 2.3}, {"branch": 2, "at": "q = (0, 1/9, 1/3)", "equivalent_wavevectors": 6, "frequency_cm-1": 41, "speed_km_per_s": 4.3, "lifetime_ps": 9.4, "percent_of_heat": 2.2}, {"branch": 3, "at": "q = (0, 1/9, 1/3)", "equivalent_wavevectors": 6, "frequency_cm-1": 65, "speed_km_per_s": 6.5, "lifetime_ps": 4.2, "percent_of_heat": 2.2}, {"branch": 3, "at": "q = (0, 0, 1/3)", "equivalent_wavevectors": 2, "frequency_cm-1": 30, "speed_km_per_s": 4.6, "lifetime_ps": 20, "percent_of_heat": 1.8}, {"branch": 1, "at": "q = (1/9, 0, 1/3)", "equivalent_wavevectors": 6, "frequency_cm-1": 31, "speed_km_per_s": 3.6, "lifetime_ps": 10, "percent_of_heat": 1.7}], "heat_capacity_weighted_anharmonic_linewidth_percent_of_frequency": 2.7, "cubic_forces_at_classical_thermal_displacements_percent_of_harmonic": 14, "four_phonon_percent_of_heat_carrying_phonons_scattering": 13, "tunnelling_percent_of_conductivity": 10}, "structure": {"cell": {"a": 5.154, "c": 17.184}, "sites": [["K", "6c", 0, 0, 0.2103], ["Mg", "3a", 0, 0, 0], ["C", "6c", 0, 0, 0.404], ["O", "18h", 0.1443, 0.8557, 0.5947]], "relaxed_in": "r²SCAN", "starting_structure": "a calculated one from the Materials Project"}, "ground_state": {"method": "r²SCAN", "program": "dft", "energy_above_hull_meV_per_atom": 0, "magnetic_order": "none"}, "notes_on_the_results": {"notes": ["The isotopes' scattering is by Tamura's formula, with each atom's density of modes from our own sum over 30,303 wavevectors, in place of phono3py's widths.", "The four-phonon rates are our own sum of the golden rule. Beside the quartic constants, their amplitude has the cubic ones in second order, which cancel much of the quartic term where stiff bonds swing.", "Resonances, which the three-phonon rates already count, are subtracted from the four-phonon ones, and a rate that then falls below zero is set to zero.", "The conductivity along c may not be converged, since the mesh of phonons has no more wavevectors along c than the coarser one that checks it.", "The conductivity would be 15% higher without four-phonon scattering, and 1% lower in the relaxation-time approximation.", "Our own correction for the longest sound waves, which phono3py's mesh samples poorly, gives 10% of the conductivity.", "The grains' walls are taken to scatter every phonon. The conductivity in grains includes 0.35 W/(m K) of tunnelling, which was calculated again with the walls' scattering added to the modes' widths. The values by axis within one grain include tunnelling.", "Tunnelling isn't calculated again for the mean values without four-phonon scattering and with one isotope of each element, but is held at 0.35 W/(m K).", "By the fitted force constants, the lowest optical mode at Γ is 81 cm⁻¹, with 70% of its kinetic energy on O and 21% on K; and the lowest mode of the waves that double the cell, at q = (0, 0, 3/2), is 56 cm⁻¹, moving the atoms mostly perpendicular to c, with 52% of its kinetic energy on O and 39% on K. A mode can be low because its atoms are heavy, so these shares needn't show which atom is held most loosely.", "A separate calculation of its harmonic spectrum, by frozen waves, found no imaginary mode at its own wavevectors."]}, "run_times": {"this_property": ["Drawing of randomly displaced supercells: 1 s on 4 vCPUs (Intel Xeon).", "r²SCAN single point, 10 runs (55 atoms): from 8 s (2×2×2 k-mesh) to 12 s (12 k-points) on 16 vCPUs (AMD EPYC), summing to 93 s.", "r²SCAN single point, 86 runs: from 8 s (33 atoms, 2×2×2 k-mesh) to 21 s (55 atoms, 6 k-points) on 4 vCPUs (AMD EPYC), summing to 21 min.", "r²SCAN DFPT permittivity and Born charges with their ground state (11 atoms, 108 k-points, further k-points of its own for the field's response): 9 s on 16 vCPUs (AMD EPYC).", "phono3py and our own script, phonon Boltzmann transport with three-phonon scattering and randomly sampled four-phonon processes, after a fit of force constants to given forces (11 atoms, 729 three-phonon q-points): 15 min on 16 vCPUs (AMD EPYC).", "Together these used 5.9 vCPU-hours."]}}